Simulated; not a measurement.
{"formula": "LiLa2ScS5", "space_group": "Cmc2_1", "property": "spin–orbit splittings at the band edges", "method": {"name": "r²SCAN with spin–orbit coupling", "program": "dft", "known_error": "In our tests on 11 semiconductors with no atom heavier than tellurium, r²SCAN's split-off energies were typically 5% under the measured ones (in Carrier and Wei, arXiv:cond-mat/0403409), while its gaps are usually too narrow, and its spin splittings have had only one test against measurement (Sakano et al., arXiv:1205.3005)."}, "notes": ["The bands, and so the gap, were made self-consistent with spin–orbit coupling, with no atom moved.", "Coordinates of k are in the reciprocal axes of the conventional cell.", "The remaining notes are on the crystal's structure and ground state.", "The gap in r²SCAN is typically 20 to 30% too narrow, by our tests."], "structure": {"cell": {"a": 3.986, "b": 16.471, "c": 11.794}, "sites": [["Li", "4a", 0, 0.0458, 0], ["La", "4a", 0, 0.3711, 0.1614], ["La", "4a", 0, 0.393, 0.7793], ["Sc", "4a", 0, 0.3006, 0.4551], ["S", "4a", 0, 0.0028, 0.6855], ["S", "4a", 0, 0.1427, 0.4644], ["S", "4a", 0, 0.1905, 0.1021], ["S", "4a", 0, 0.2157, 0.8067], ["S", "4a", 0, 0.4458, 0.4031]], "relaxed_in": "r²SCAN", "starting_structure": "a calculated one from the Alexandria database"}, "values": {"r²SCAN_gap_without_the_coupling_eV": 1.13, "r²SCAN_gap_with_the_coupling_eV": 1.11, "valence_top_at": "Γ", "conduction_bottom_at": "zone-boundary point k = (0, 1, 0)", "valence_spin_splitting_meV": 0, "valence_spin_splitting_coefficient_α_eV_Å": 0.15, "conduction_spin_splitting_meV": 0, "conduction_spin_splitting_coefficient_α_eV_Å": "under 0.05"}, "ground_state": {"method": "r²SCAN", "program": "dft", "energy_above_hull_meV_per_atom": 43, "magnetic_order": "none"}, "notes_on_the_results": {"notes": ["Without the coupling, neither edge is a threefold level that lies clear of the other bands, so no split-off energy is given.", "Spins at the valence edge: the band's two branches lie within 1 meV of each other. Near Γ they part by 2αk, with a linear coefficient α of 0.15 eV Å along [0 1 0] and next to nothing across it. The spins keep mostly to one axis, along [1 0 0]. Their component along it makes up 100% of their squared length, with each direction of k weighted by its splitting squared. Rashba's pattern makes up 45% of the spins' squared length, with the same weights.", "Spins at the conduction edge: the band's two branches lie within 1 meV of each other. Near the zone-boundary point k = (0, 1, 0) they have no splitting that is linear in k, or one with a coefficient under 0.05 eV Å. The fit gives about 0.010, which is too small to be resolved here."]}, "run_times": {"this_property": ["r²SCAN+SOC single point with band energies (18 atoms, 24 k-points, with a search for the band edges over many further k-points): 90 s on 16 vCPUs (Intel Xeon)."]}}